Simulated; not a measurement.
{"formula": "FeCuP6", "space_group": "C2/m", "property": "Mössbauer parameters", "of": {"nucleus": "57Fe"}, "method": {"name": "r²SCAN", "program": "dft", "known_error": "In our tests its isomer shifts missed 37 measured ones by 0.07 mm/s on average, and its splittings were typically a quarter off, but far more in FeSi, FeP and FeSe and where d orbitals are nearly degenerate."}, "notes": ["The parameters are for atoms at rest. Velocities are for the γ ray of 14.41 keV. The splitting has the sign of eQVzz, for the excited level's tabulated quadrupole moment Q of +160 mb (Stone, IAEA, INDC(NDS)-0833, 2021).", "The isomer shift is against α-iron, at room temperature, from the density at the nucleus by a straight line that is fitted to the measured shifts of 37 sites.", "The remaining notes are on the crystal's structure and ground state.", "r²SCAN puts the magnetic metals Cr, Fe and Co too low in energy beside many of their compounds, so one that has been made can seem unstable, most of all where that element is among its competing phases."], "values": {"sites": {"Fe": {"isomer_shift_mm_per_s": -0.04, "quadrupole_splitting_mm_per_s": -0.47, "Vzz_1e21_V_per_m2": -2.7, "asymmetry": 0.51, "Vzz_axis": "at 42° to its shortest bond (to P)"}}}, "structure": {"cell": {"a": 11.059, "b": 7.8, "c": 7.848, "beta": 134.52}, "sites": [["Fe", "4e", 0.25, 0.25, 0], ["Cu", "4f", 0.25, 0.25, 0.5], ["P", "4i", 0.1385, 0, 0.2792], ["P", "4i", 0.154, 0, 0.0095], ["P", "8j", 0.0133, 0.3588, 0.8683], ["P", "8j", 0.1406, 0.1459, 0.6537]], "relaxed_in": "r²SCAN", "starting_structure": "a calculated one from the Alexandria database"}, "ground_state": {"method": "r²SCAN", "program": "dft", "energy_above_hull_meV_per_atom": 103, "magnetic_order": "none"}, "notes_on_the_results": {"notes": ["By Löwdin's projections, Fe's d orbitals hold 7.10 electrons, and dxy + dx²−y² − (dxz + dyz)/2 − dz² is −0.13, with z along the axis of Vzz. These counts move charge from anions to cations, so they compare only between sites with like neighbours, and to about 0.03 electron. A positive imbalance makes Vzz more positive, but uneven p orbitals, which aren't counted, often outweigh it."]}, "run_times": {"this_property": ["r²SCAN single point with electric field gradients, 2 runs (16 atoms): 12 s (420 k-points) and 25 s (768 k-points) on 16 vCPUs.", "r²SCAN single point (16 atoms, 420 k-points): 18 s on 16 vCPUs (AMD EPYC).", "Together these used 15 vCPU-minutes."]}}